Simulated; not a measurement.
{"formula": "Au8Zn2Si", "space_group": "Cm", "property": "electric field gradients and quadrupole couplings", "method": {"name": "r²SCAN", "program": "dft", "known_error": "These runs use's own PAW data, which differ from the ground state's."}, "notes": ["The gradients are for atoms at rest. Vzz is the tensor's principal value of largest size. A coupling is the size of eQVzz/h, for the isotope's tabulated quadrupole moment Q (Stone, IAEA, INDC(NDS)-0833, 2021). A site's number counts its element's sites in the structure's order.", "Spin–orbit coupling is left out, which can move the gradients at and beside Au. In our tests it moved some heavy elements' by next to nothing, and Bi's in Bi₂Se₃ by over half."], "caution": "Some of these results are doubtful; see the notes after them.", "values": {"sites": {"Au1": {"Vzz_1e21_V_per_m2": 13.5, "asymmetry": 0.87, "Vzz_axis": "at 84° to its shortest bond (to Si)", "isotope": "197Au", "quadrupole_coupling_size_MHz": 179, "highest_NQR_line_MHz": 99.8}, "Au2": {"Vzz_1e21_V_per_m2": -14.4, "asymmetry": 0.51, "Vzz_axis": "at 24° to its shortest bond (to Si)", "isotope": "197Au", "quadrupole_coupling_size_MHz": 191, "highest_NQR_line_MHz": 99.4}, "Au3": {"Vzz_1e21_V_per_m2": -7.04, "asymmetry": 0.9, "Vzz_axis": "at 16° to its shortest bond (to Si)", "isotope": "197Au", "quadrupole_coupling_size_MHz": 93.2, "highest_NQR_line_MHz": 52.5}, "Au4": {"Vzz_1e21_V_per_m2": 18.1, "asymmetry": 0.59, "Vzz_axis": "at 50° to its shortest bond (to Zn)", "isotope": "197Au", "quadrupole_coupling_size_MHz": 239, "highest_NQR_line_MHz": 127}, "Au5": {"Vzz_1e21_V_per_m2": -14.1, "asymmetry": 0.27, "Vzz_axis": "towards a neighbouring Au", "isotope": "197Au", "quadrupole_coupling_size_MHz": 187, "highest_NQR_line_MHz": 94.5}, "Zn": {"Vzz_1e21_V_per_m2": 5.06, "asymmetry": 0.66, "isotope": "67Zn", "quadrupole_coupling_size_MHz": 14.9, "highest_NQR_line_MHz": 4.17}, "Si": {"Vzz_1e21_V_per_m2": -2.23, "asymmetry": 0.39}}}, "structure": {"cell": {"a": 7.15, "b": 12.816, "c": 4.631, "beta": 115.24}, "sites": [["Au", "2a", 0, 0, 0], ["Au", "2a", 0.4912, 0, 0.4407], ["Au", "4b", 0.1141, 0.3711, 0.0308], ["Au", "4b", 0.1876, 0.1094, 0.5819], ["Au", "4b", 0.3626, 0.3038, 0.6915], ["Zn", "4b", 0.299, 0.1888, 0.1602], ["Si", "2a", 0.8449, 0, 0.4176]], "relaxed_in": "r²SCAN", "starting_structure": "a calculated one from the Alexandria database"}, "ground_state": {"method": "r²SCAN", "program": "dft", "energy_above_hull_meV_per_atom": 43, "magnetic_order": "none"}, "notes_on_the_results": {"notes": ["By Löwdin's projections in the DFT code, Au2's d orbitals hold 9.76 electrons, and dxy + dx²−y² − (dxz + dyz)/2 − dz² is +0.05, with z along the axis of Vzz; Au4's d orbitals hold 9.73 electrons, and dxy + dx²−y² − (dxz + dyz)/2 − dz² is −0.06, with z along the axis of Vzz; Au5's d orbitals hold 9.75 electrons, and dxy + dx²−y² − (dxz + dyz)/2 − dz² is +0.06, with z along the axis of Vzz. These counts move charge from anions to cations, so they compare only between sites with like neighbours, and to about 0.03 electron. A positive imbalance makes Vzz more positive, but uneven p orbitals, which aren't counted, often outweigh it.", "The gradient at Au1, Au2, Au3, Au4 and Au5 is less sure than the known error says. Those of linear gold(I) were 11 to 38% too small, and those of square-planar gold(III) up to 1.9 mm/s off, most of all where the measured one is near zero.", "At Zn and Si, a coarser mesh of k-points may change the gradient by up to a quarter, or by 0.04 × 10²¹ V/m² where it is small.", "Where the asymmetry is near 1, Vzz's sign and axis say little."]}, "run_times": {"this_property": ["r²SCAN single point with electric field gradients (11 atoms, 975 k-points): 50 s on 16 vCPUs (Intel Xeon).", "r²SCAN single point with electric field gradients on a coarser k-mesh as a check (11 atoms, 539 k-points): 91 s on 4 vCPUs (Intel Xeon).", "r²SCAN single point (11 atoms, 539 k-points): 50 s on 16 vCPUs (Intel Xeon).", "Together these used 33 vCPU-minutes."]}}